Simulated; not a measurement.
{"formula": "CeCd2MnO6", "space_group": "P2_1/c", "property": "a calculation that gave no result", "of": {"calculation": "magnetocrystalline anisotropy", "settings": {"functional": "r2SCAN", "self-consistent": false}}, "method": {"name": "magnetocrystalline anisotropy, for the crystal as relaxed in r²SCAN+U (U = 1 eV on Ce and 1.7 eV on Mn)", "program": "dft"}, "notes": ["The remaining notes are on the crystal's structure and ground state.", "In our tests on oxides, the gap in r²SCAN with a U missed measured ones by 0.5 eV on average, and was about as often too wide as too narrow.", "r²SCAN+U can choose the wrong magnetic order, or give one to a crystal that really has none."], "structure": {"cell": {"a": 5.466, "b": 5.627, "c": 9.611, "beta": 124.18}, "sites": [["Ce", "2a", 0, 0, 0], ["Cd", "4e", 0.2581, 0.0446, 0.7472], ["Mn", "2d", 0.5, 0, 0.5], ["O", "4e", 0.1625, 0.059, 0.2739], ["O", "4e", 0.2659, 0.6777, 0.052], ["O", "4e", 0.3984, 0.2172, 0.0682]], "relaxed_in": "r²SCAN+U (U = 1 eV on Ce and 1.7 eV on Mn)", "starting_structure": "a calculated one from the Alexandria database"}, "ground_state": {"method": "r²SCAN+U", "program": "dft", "energy_above_hull_meV_per_atom": 108, "magnetic_order": "antiferromagnetic"}, "notes_on_the_results": {"notes": ["The anisotropy is not settled, since second variation comes out unstable, and self-consistent runs alone aren't made for an order of so low a symmetry. The finest k-mesh has 40 points, with a smearing of 0.05 eV. An unstable response may be the method's fault, or the calculated collinear order may be no minimum."]}, "run_times": {"this_calculation": ["r²SCAN single point with force-theorem magnetic anisotropy, stopped by an error, 3 runs (20 atoms, 40 k-points, spin-polarised): 24 s to 1.7 min each on 16 vCPUs, summing to 2.7 min.", "r²SCAN single point (20 atoms, 40 k-points, spin-polarised): 19 s on 16 vCPUs (Intel Xeon).", "pymatgen, Ewald sums of magnetic dipoles: 1 s on 4 vCPUs (Intel Xeon).", "Together these used 49 vCPU-minutes."]}}